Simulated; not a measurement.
{"formula": "Ca3FeAlHf2SiO12", "space_group": "I-42d", "property": "refractive index and optical absorption", "method": {"name": "r²SCAN+U by independent particles, moved to HSE06's gap, without excitons, local fields, phonons or spin–orbit coupling", "program": "dft", "known_error": "We have no test on magnets, and in our tests on 54 other crystals with direct gaps over 1.2 eV, it missed the refractive index measured below the gap by 3% on average."}, "notes": ["In a magnet one shift for all transitions is crude, and those within an ion's own shell, which colour many such crystals, are missing.", "The onsets share the error of HSE06's gap. In our tests on 44 magnetic insulators of 3d metals, HSE06 missed the measured gap, mostly an edge of absorption, by 0.7 eV on average, and was usually too wide.", "Coordinates of k are in the reciprocal axes of the conventional cell.", "The remaining notes are on the crystal's structure and ground state.", "In our tests on oxides, the gap in r²SCAN with a U missed measured ones by 0.5 eV on average, and was about as often too wide as too narrow.", "r²SCAN+U can choose the wrong magnetic order, or give one to a crystal that really has none."], "values": {"refractive_index_at_long_wavelengths": 1.85, "electronic_permittivity": 3.43, "refractive_index_at_589_nm": 1.88, "birefringence_at_long_wavelengths": 0.001, "birefringence_at_589_nm": 0.0, "abbe_number": 41, "onset_of_direct_absorption_at_1_per_μm_eV": 4.6, "onset_above_band_gap_eV": 0.12, "onset_of_direct_absorption_at_10_per_μm_eV": 5.16, "direct_absorption_at_589_nm_per_μm": 0, "efficiency_of_an_ideal_solar_cell_0.5_μm_thick_by_direct_absorption_percent": 0.0}, "structure": {"cell": {"a": 12.568, "c": 12.394}, "sites": [["Ca", "8c", 0, 0, 0.2501], ["Ca", "8d", 0.1231, 0.25, 0.125], ["Ca", "8d", 0.6265, 0.25, 0.125], ["Fe", "8d", 0.3743, 0.25, 0.125], ["Al", "8d", 0.8745, 0.25, 0.125], ["Hf", "16e", -0.0004, 0.248, 0.8752], ["Si", "4a", 0, 0, 0], ["Si", "4b", 0, 0, 0.5], ["O", "16e", 0.0265, 0.1896, 0.7216], ["O", "16e", 0.0341, 0.6984, 0.0285], ["O", "16e", 0.0417, 0.0947, 0.4191], ["O", "16e", 0.0469, 0.5912, 0.3317], ["O", "16e", 0.1525, 0.7255, 0.8201], ["O", "16e", 0.1526, 0.2164, 0.9226]], "relaxed_in": "r²SCAN+U (U = 2.5 eV on Fe)", "starting_structure": "a calculated one from the Materials Project"}, "ground_state": {"method": "r²SCAN+U", "program": "dft", "energy_above_hull_meV_per_atom": 0, "magnetic_order": "antiferromagnetic"}, "notes_on_the_results": {"notes": ["Every transition is moved up by 1.13 eV, which makes the least direct gap 4.48 eV, as in HSE06. That is also its band gap.", "The transition across r²SCAN+U's least direct gap, at the zone-boundary point k = (1, 0, 0), is forbidden or nearly so: its Kane energy 2|p|²/m is under 0.01 eV. No transition at that point up to 3.0 eV higher has a mean Kane energy of 1 eV.", "The polarisations' onsets lie close together: their spread, from where one reaches 1 per μm to where all do, is 0.08 eV.", "Up to 11 eV, the mean ε₂, smoothed by 0.1 eV, has peaks of 1.2 at 5.7 eV and 4.7 at 8.4 eV."]}, "run_times": {"this_property": ["HSE06 single point (80 atoms, 4 k-points, spin-polarised): 90 s on 32 vCPUs (AMD EPYC).", "r²SCAN+U single point with independent-particle optics (80 atoms, 45 k-points, 692 bands, k·p interpolation between the k-points, spin-polarised): 9.8 min on 16 vCPUs (Intel Xeon).", "r²SCAN+U single point with independent-particle optics (80 atoms, 45 k-points, 1 k-point for the optics, 239 empty bands, spin-polarised): 11 min on 16 vCPUs (Intel Xeon).", "Together these used 6.5 vCPU-hours."]}}